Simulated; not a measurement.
{"formula": "K2NaVOF5", "space_group": "I4mm", "property": "magnetic ground state among collinear orders", "method": {"name": "r²SCAN+U (U = 1 eV on V)", "program": "dft", "known_error": "On oxides and halides with a U in our tests, it told rightly whether a magnet has a net moment or is an antiferromagnet in 158 of 184, missed measured ordered moments by 0.3 μB on average, and gave an order to 10 of 11 that really have none. Its competing phases and elements may have used any of our builds. Put on one zero, their energies agreed within 0.13 meV per atom in nine of ten, but about one magnetic run in fifty ended in another state."}, "notes": ["The moments are spins alone, and a site's is that within a sphere whose radius is about 0.4 of its atom's shortest bond.", "In our tests on five chlorides and bromides, the gap in r²SCAN with a U was up to 1.5 eV too narrow. We have tested no fluoride, whose gap may be several eV too narrow.", "A U can give moments to a compound with one d electron that really has none, as it does the metal SrVO₃, and VO₂, whose ions really pair."], "caution": "Some of these results are doubtful; see the notes after them.", "structure": {"cell": {"a": 5.858, "c": 8.193}, "sites": [["K", "4b", 0, 0.5, 0], ["Na", "2a", 0, 0, 0.2477], ["V", "2a", 0, 0, 0.7634], ["O", "2a", 0, 0, 0.9635], ["F", "2a", 0, 0, 0.5171], ["F", "8c", 0.2321, 0.2321, 0.7375]], "relaxed_in": "r²SCAN+U (U = 1 eV on V)", "starting_structure": "a calculated one from the Materials Project"}, "values": {"magnetic_order": "ferromagnetic", "kind_of_order_is_decided_in_this_method": false, "net_moment_μB_per_formula_unit": 1.0, "magnetisation_T": 0.083, "site_moments_μB": {"V": 0.74, "O": -0.1}, "list_of_orders": [{"order": "spins opposed in half of the V–V pairs at 5.83 Å and all at 5.86 Å", "energy_meV_per_magnetic_atom": -0.1}, {"order": "spins opposed in half of the V–V pairs at 5.83 Å and half at 5.86 Å", "energy_meV_per_magnetic_atom": -0.1}, {"order": "parallel spins", "energy_meV_per_magnetic_atom": 0}, {"order": "spins opposed in all of the V–V pairs at 5.83 Å and none at 5.86 Å", "energy_meV_per_magnetic_atom": 0.0}]}, "ground_state": {"method": "r²SCAN+U", "program": "dft", "energy_above_hull_meV_per_atom": 0}, "notes_on_the_results": {"notes": ["By their coarse meshes of k-points, the list's energies can be several meV off.", "The lowest orders that were compared lie within 1 meV per magnetic atom of each other, so in this method the crystal would order only below about 10 K, if at all, unless other pairs of spins couple more strongly.", "The magnetic order is undecided, since the lowest states are too close to rank with confidence. One of them has opposed spins and no net moment, and the values are for another.", "No state is clearly lower than this one, of those found from five collinear starts. The list's distances and energies, per V, are from rougher runs with fewer k-points, on the structure relaxed from parallel spins. With the full k-points, and relaxed only where that promised a gain, the best other state lies 0.1 meV per V lower. That is so slight that parallel spins are shown by convention. The gap depends on the order: in r²SCAN+U and on the same k-points, another state, with opposed spins and no net moment, has a gap that is 0.10 eV wider. The list leaves out the state without moments, which lies at +956.", "The electrons with a U may settle in several states, and this is the lowest that a search found in this cell."]}}